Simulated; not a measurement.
{"formula": "Mg3Ag4Ga", "space_group": "I4/mmm", "property": "Bader charges", "method": {"name": "r²SCAN, with Bader's analysis of the density", "program": "our DFT code", "known_error": "In our tests on over 100 crystals, our DFT code's and VASP's mean charges of an element differed by 0.01 e in the median, and by about 0.3 e at most, in perchlorates, where our DFT code's match a calculation with all the electrons."}, "notes": ["A Bader charge is not an oxidation state: in a salt it's usually smaller, and in an alloy it also counts how the atoms share the space.", "Our own script averages the atoms' charges, and gives any maximum of the density on a bond between two like atoms of a non-metal or metalloid to those atoms.", "Electrons between the atoms, as in an electride, count as an atom's unless the density has a maximum there."], "structure": {"cell": {"a": 4.605, "c": 13.199}, "sites": [["Mg", "2a", 0, 0, 0], ["Mg", "4e", 0, 0, 0.2524], ["Ag", "8g", 0, 0.5, 0.1215], ["Ga", "2b", 0, 0, 0.5]], "relaxed_in": "r²SCAN", "starting_structure": "a calculated one from the Alexandria database"}, "values": {"mean_charges_e": {"Mg": 1.57, "Ag": -1.17, "Ga": -0.04}, "mean_basin_volumes_Å3": {"Mg": 6.1, "Ag": 26.0, "Ga": 17.5}}, "ground_state": {"method": "r²SCAN", "program": "our DFT code", "energy_above_hull_meV_per_atom": 5, "magnetic_order": "none"}, "notes_on_the_results": {"notes": ["The remaining notes are on the crystal's structure and ground state.", "The crystal's relaxation began in space group Fmmm with 8 atoms in the primitive cell, and ended within 0.03 Å of the higher symmetry of space group I4/mmm."]}, "run_times": {"this_property": ["Our DFT code, r²SCAN single point with Bader charges (8 atoms, 800 k-points): 17 s on 4 vCPUs (AMD EPYC)."]}}